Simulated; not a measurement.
{"material": "amorphous SiO₂/largely crystalline HfO₂ with an oxide layer of 75% Al and 25% Sr", "family": "dipole layers between amorphous silica and largely crystalline hafnia", "design": {"dopant": "Al", "codopant": "Sr", "share": 25}, "added_cations_1e14_per_cm2": {"Al": 5.44, "Sr": 1.81}, "method": "Learned potentials made this structure. NEP89 quenched the two films, and PET-MAD relaxed them, and then, with every mass set to 25 u, melted the middle of the stack at 5000 K, held it at 3200 K for 4.5 ps, cooled it to 1400 K in 9 ps and then to 100 K, and relaxed it. r²SCAN at 500 eV (PAW, Γ point, dipole correction) then relaxed it for up to 12 steps, towards 0.12 eV/Å. Atoms tagged 0 stayed where the potentials put them, and those tagged 2 moved as one body. The undoped stacks' and crystalline oxides' values were calculated beforehand in the DFT code, with the same PAW files. A threshold shift is the vacuum step of a blank, which is the same stack with a layer of HfO₂, less this stack's.", "check_against_measurements": "This method missed its check: for six elements, differences between mean shifts were 0.32 V off, where 0.25 was allowed and predicting no change gives 0.44. That supports a large change's direction, and not its size. The other quantities are unchecked. Measured with Al alone, in other stacks: +40 mV for each 10¹⁴/cm² (Suarez-Segovia et al., IEEE Electron Device Letters), and +0.12 V for 0.56 nm of its oxide (Zheng et al., IEEE Transactions on Electron Devices, 2022). Measured with Sr alone, in other stacks: the most negative of five caps of unknown dose (Kirsch et al., Applied Physics Letters, 2008), whose shifts were 0.25 to 0.6 V in size (Sivasubramani et al., VLSI Symposium 2007).", "limits": "There is no silicon channel, gate metal or fixed charge, and the layer was put at the interface by hand. The potentials have no explicit long-range electrostatics. PET-MAD's energies favour large dipoles more than r²SCAN's do, so it probably exaggerates differences between layers. The slab's free faces can set its gap. The melt's height is fixed by an assumed volume for each oxide, which the added thickness mostly repeats.", "note": "This is one small glass. Its step scatters from glass to glass by 0.6 to 1.2 V, depending on the layer, so only the mean of many is a prediction. A state's shares are as the DFT code divides it among the atoms, and another division would give other shares.", "zero_of_the_shifts": "The blank only adds HfO₂ to HfO₂, which should shift nothing, yet its vacuum step lies 0.26 ± 0.05 V from that of the stack with no layer, for an unknown cause. So the zero of these shifts is unsure by about that much, and those from the blank were mostly more negative than the measured ones. This layer's mean shift is negative from the blank and positive from the stack with no layer, so the calculation doesn't show which way it moves a threshold.", "threshold_shift_of_all_cells_V": {"mean": -0.218, "standard_error": 0.081, "cells": 128, "mean_from_the_stack_with_no_layer": 0.046}, "r2SCAN": {"vacuum_step_hafnia_less_silica_eV": -0.708, "slab_gap_eV": 4.379, "highest_filled_state_shares": {"O": 0.94, "Si": 0.0, "Hf": 0.06, "Al": 0.0, "Sr": 0.0}, "lowest_empty_state_shares": {"O": 0.52, "Si": 0.02, "Hf": 0.41, "Al": 0.04, "Sr": 0.02}, "threshold_shift_V": -0.688, "largest_force_left_eV_per_angstrom": 0.08, "dopants": {"Al": {"effective_coordination_number": 4.02, "oxygen_bond_angstrom": 1.781, "share_of_its_oxygens_on_Si": 0.42, "share_of_its_oxygens_on_Hf": 0.47}, "Sr": {"effective_coordination_number": 4.99, "oxygen_bond_angstrom": 2.555, "share_of_its_oxygens_on_Si": 0.6, "share_of_its_oxygens_on_Hf": 0.5}}, "Si_O_Si_bridges": 42, "oxygens_on_one_Si": 12, "O_O_bonds": 0}, "structure_from_the_learned_potentials": {"cell_angstrom": [10.5, 10.5, 29.0], "elements": "O O Si O Si O O O O O Si Si O O O O O O O Si O O Si O O O O O Si O O O O Si O Si O Si O O Si O O O Si O O O Si O Si Si Si Si Si O O O O O O O O O Si Si Si Si O Si O Si O O O Hf O O O O O O O Hf Hf O O O O O Hf Hf O O O O O O Hf Hf O O Hf O Hf O O Hf Hf O Hf Hf O O Hf O Hf O O Hf O O O O O O Hf O Hf O O Hf O O O Hf O Hf Hf O O Hf Hf O Al O O Sr Al O Al O O Al O Sr Al O O O O Al O", "tags": "1110110010000111110001001100101010111010100110110100000000110000011111112122121211122221112122111121111112211221122212222121222211221112112221121111111111111111111", "positions_angstrom": [[0.029, 2.617, 12.799], [10.172, 4.701, 9.637], [2.186, 0.569, 9.67], [2.556, 7.418, 8.882], [10.495, 1.461, 11.633], [4.358, 9.789, 15.707], [2.048, 0.667, 8.055], [3.734, 3.728, 6.121], [1.685, 9.541, 10.032], [0.396, 8.59, 7.837], [4.088, 7.032, 8.531], [5.14, 9.681, 7.002], [4.251, 5.845, 7.444], [0.151, 0.118, 12.464], [2.462, 4.007, 12.731], [7.526, 4.072, 12.737], [0.152, 7.336, 10.061], [0.645, 5.61, 11.903], [7.866, 5.01, 7.732], [4.957, 4.532, 6.806], [5.914, 10.472, 8.204], [8.278, 10.48, 9.35], [1.022, 4.642, 8.695], [4.654, 8.32, 7.741], [6.412, 1.513, 10.453], [6.474, 9.014, 10.46], [7.579, 8.41, 8.033], [7.849, 2.363, 8.471], [6.872, 3.96, 14.247], [9.134, 9.117, 5.96], [8.222, 3.524, 15.084], [1.551, 3.405, 7.783], [7.094, 4.266, 10.11], [1.189, 8.236, 9.185], [5.266, 0.107, 12.258], [10.087, 5.952, 10.707], [4.724, 8.168, 12.15], [7.139, 3.821, 8.551], [3.27, 6.181, 11.803], [9.204, 5.132, 5.589], [2.139, 5.066, 11.544], [6.347, 9.361, 5.927], [3.873, 10.435, 6.329], [2.162, 4.767, 9.91], [6.02, 9.169, 12.025], [7.524, 7.031, 5.846], [6.004, 5.899, 11.948], [1.2, 1.582, 10.483], [2.306, 0.413, 6.471], [3.724, 0.759, 10.207], [7.704, 5.474, 6.184], [7.001, 9.549, 9.027], [0.225, 5.644, 5.977], [2.143, 3.384, 6.241], [7.676, 8.526, 6.407], [5.615, 3.677, 8.022], [6.231, 4.824, 5.777], [2.024, 1.841, 5.738], [4.926, 6.715, 9.837], [9.062, 1.835, 10.911], [0.423, 7.21, 5.521], [0.58, 5.734, 7.57], [1.295, 9.807, 5.805], [1.266, 4.502, 5.412], [0.193, 8.676, 6.245], [4.727, 6.716, 11.437], [7.31, 5.056, 11.488], [7.923, 1.473, 9.839], [8.591, 6.056, 11.29], [5.916, 9.854, 16.191], [5.568, 2.355, 17.895], [4.968, 1.33, 11.172], [9.207, 6.809, 21.753], [4.115, 6.951, 16.164], [7.457, 9.562, 23.527], [5.71, 8.273, 23.147], [3.932, 0.19, 19.934], [2.212, 4.289, 21.564], [4.24, 8.119, 19.459], [3.961, 1.879, 23.586], [0.743, 8.018, 19.853], [7.153, 8.815, 13.086], [5.277, 5.191, 17.654], [9.213, 3.03, 23.151], [0.459, 0.445, 22.053], [5.715, 4.281, 21.567], [0.463, 1.879, 23.58], [6.354, 5.367, 14.868], [5.744, 10.107, 17.853], [7.366, 5.318, 19.934], [9.208, 8.274, 23.146], [7.344, 1.29, 17.972], [3.954, 9.563, 23.521], [7.458, 7.122, 23.574], [7.635, 2.986, 19.075], [2.34, 5.159, 17.748], [3.895, 5.433, 19.918], [9.269, 1.367, 17.281], [7.459, 5.69, 22.047], [0.504, 1.324, 18.243], [7.419, 0.24, 19.758], [6.881, 0.648, 15.957], [6.053, 9.099, 19.596], [3.905, 2.97, 19.71], [2.32, 9.195, 19.415], [3.956, 7.124, 23.573], [3.959, 4.319, 23.519], [2.019, 4.048, 19.448], [0.054, 8.148, 15.879], [0.455, 9.565, 23.518], [3.957, 5.692, 22.047], [9.54, 5.0, 15.652], [7.664, 8.063, 19.45], [7.463, 1.877, 23.588], [3.96, 0.445, 22.059], [0.461, 4.32, 23.515], [3.77, 6.539, 18.242], [5.713, 9.532, 21.569], [2.21, 6.812, 21.749], [5.713, 3.028, 23.154], [2.212, 1.56, 21.765], [2.149, 2.57, 17.911], [5.709, 6.806, 21.757], [0.187, 2.895, 19.426], [2.206, 9.535, 21.563], [9.211, 4.284, 21.564], [2.212, 3.031, 23.149], [5.712, 1.556, 21.772], [3.819, 1.478, 18.397], [9.982, 8.97, 17.587], [9.21, 1.56, 21.767], [7.461, 0.442, 22.06], [0.455, 5.335, 19.948], [9.306, 4.963, 17.528], [9.318, 9.268, 14.823], [2.208, 8.276, 23.143], [2.209, 0.119, 17.964], [5.762, 4.035, 19.32], [0.458, 5.694, 22.042], [7.464, 4.318, 23.522], [9.203, 9.535, 21.567], [9.146, 4.395, 19.422], [9.549, 8.853, 19.521], [0.46, 7.124, 23.569], [2.009, 4.888, 16.0], [0.344, 0.107, 19.84], [8.901, 6.815, 15.08], [8.846, 1.075, 14.452], [3.206, 8.504, 16.091], [6.687, 8.505, 15.828], [7.89, 8.234, 14.593], [3.555, 4.445, 15.221], [4.486, 2.618, 11.934], [4.94, 5.405, 15.848], [2.7, 1.878, 14.059], [2.456, 10.11, 13.156], [4.001, 3.033, 13.607], [0.815, 6.201, 15.777], [1.791, 8.817, 15.111], [2.466, 8.068, 17.669], [0.775, 3.76, 15.261], [1.39, 3.006, 13.771], [5.64, 2.94, 14.285]]}, "structure_after_r2SCAN": {"cell_angstrom": [10.5, 10.5, 29.0], "elements": "O O Si O Si O O O O O Si Si O O O O O O O Si O O Si O O O O O Si O O O O Si O Si O Si O O Si O O O Si O O O Si O Si Si Si Si Si O O O O O O O O O Si Si Si Si O Si O Si O O O Hf O O O O O O O Hf Hf O O O O O Hf Hf O O O O O O Hf Hf O O Hf O Hf O O Hf Hf O Hf Hf O O Hf O Hf O O Hf O O O O O O Hf O Hf O O Hf O O O Hf O Hf Hf O O Hf Hf O Al O O Sr Al O Al O O Al O Sr Al O O O O Al O", "tags": "1110110010000111110001001100101010111010100110110100000000110000011111112122121211122221112122111121111112211221122212222121222211221112112221121111111111111111111", "positions_angstrom": [[0.041, 2.56, 12.723], [10.175, 4.696, 9.638], [2.189, 0.568, 9.657], [2.556, 7.418, 8.882], [10.503, 1.425, 11.558], [4.448, 9.522, 15.372], [2.048, 0.667, 8.055], [3.734, 3.728, 6.121], [1.704, 9.539, 10.028], [0.396, 8.59, 7.837], [4.088, 7.032, 8.531], [5.14, 9.681, 7.002], [4.251, 5.845, 7.444], [0.203, 0.069, 12.357], [2.444, 3.9, 12.601], [7.598, 3.97, 12.606], [0.155, 7.344, 10.065], [0.656, 5.614, 11.893], [7.866, 5.01, 7.732], [4.957, 4.532, 6.806], [5.914, 10.472, 8.204], [8.287, 10.467, 9.33], [1.022, 4.642, 8.695], [4.654, 8.32, 7.741], [6.415, 1.479, 10.417], [6.451, 8.994, 10.432], [7.579, 8.41, 8.033], [7.849, 2.363, 8.471], [6.997, 3.784, 14.122], [9.134, 9.117, 5.96], [8.347, 3.326, 14.92], [1.551, 3.405, 7.783], [7.071, 4.287, 10.083], [1.189, 8.236, 9.185], [5.252, 0.092, 12.219], [10.095, 5.954, 10.703], [4.725, 8.145, 12.136], [7.139, 3.821, 8.551], [3.283, 6.14, 11.83], [9.204, 5.132, 5.589], [2.141, 5.043, 11.523], [6.347, 9.361, 5.927], [3.873, 10.435, 6.329], [2.171, 4.795, 9.882], [6.013, 9.156, 11.994], [7.524, 7.031, 5.846], [6.023, 5.878, 11.95], [1.18, 1.598, 10.399], [2.306, 0.413, 6.471], [3.71, 0.766, 10.222], [7.704, 5.474, 6.184], [7.001, 9.549, 9.027], [0.225, 5.644, 5.977], [2.143, 3.384, 6.241], [7.676, 8.526, 6.407], [5.615, 3.677, 8.022], [6.231, 4.824, 5.777], [2.024, 1.841, 5.738], [4.914, 6.695, 9.842], [9.053, 1.803, 10.889], [0.423, 7.21, 5.521], [0.58, 5.734, 7.57], [1.295, 9.807, 5.805], [1.266, 4.502, 5.412], [0.193, 8.676, 6.245], [4.733, 6.678, 11.442], [7.326, 5.048, 11.461], [7.923, 1.456, 9.817], [8.594, 6.065, 11.275], [5.979, 9.616, 15.918], [5.683, 2.112, 17.604], [4.981, 1.335, 11.149], [9.318, 6.476, 21.435], [4.207, 6.728, 15.894], [7.568, 9.229, 23.208], [5.821, 7.94, 22.829], [4.03, -0.121, 19.626], [2.323, 3.956, 21.245], [4.325, 7.835, 19.153], [4.072, 1.546, 23.267], [0.79, 7.72, 19.538], [7.182, 8.804, 13.009], [5.38, 4.95, 17.372], [9.324, 2.698, 22.833], [0.57, 0.112, 21.734], [5.826, 3.948, 21.248], [0.574, 1.546, 23.262], [6.522, 5.22, 14.698], [5.739, 9.906, 17.562], [7.476, 5.014, 19.624], [9.319, 7.941, 22.827], [7.453, 1.034, 17.675], [4.066, 9.23, 23.203], [7.57, 6.789, 23.255], [7.76, 2.702, 18.76], [2.433, 4.884, 17.47], [4.019, 5.12, 19.611], [9.367, 1.122, 16.944], [7.57, 5.357, 21.729], [0.612, 1.0, 17.9], [7.528, -0.059, 19.43], [6.947, 0.398, 15.669], [6.123, 8.825, 19.265], [4.015, 2.652, 19.408], [2.374, 8.907, 19.104], [4.067, 6.791, 23.255], [4.07, 3.986, 23.2], [2.126, 3.712, 19.132], [0.173, 7.971, 15.616], [0.566, 9.232, 23.199], [4.068, 5.359, 21.729], [9.657, 4.838, 15.415], [7.733, 7.797, 19.082], [7.574, 1.544, 23.27], [4.071, 0.112, 21.741], [0.572, 3.987, 23.196], [3.856, 6.259, 17.969], [5.824, 9.199, 21.25], [2.321, 6.479, 21.431], [5.824, 2.694, 22.835], [2.323, 1.226, 21.446], [2.264, 2.25, 17.606], [5.82, 6.473, 21.438], [0.28, 2.578, 19.069], [2.318, 9.202, 21.245], [9.322, 3.951, 21.245], [2.323, 2.698, 22.831], [5.823, 1.223, 21.453], [3.949, 1.169, 18.091], [10.154, 8.862, 17.314], [9.321, 1.227, 21.449], [7.572, 0.11, 21.742], [0.583, 5.002, 19.642], [9.418, 4.82, 17.278], [9.426, 9.1, 14.605], [2.319, 7.943, 22.824], [2.338, -0.192, 17.627], [5.865, 3.754, 19.017], [0.569, 5.361, 21.723], [7.575, 3.985, 23.203], [9.314, 9.202, 21.248], [9.267, 4.091, 19.119], [9.618, 8.588, 19.216], [0.571, 6.791, 23.251], [2.117, 4.725, 15.736], [0.482, -0.182, 19.532], [9.02, 6.655, 14.842], [8.941, 0.903, 14.282], [3.284, 8.262, 15.822], [6.794, 8.259, 15.682], [7.992, 8.079, 14.427], [3.676, 4.286, 14.938], [4.569, 2.659, 11.883], [5.076, 5.219, 15.606], [2.792, 1.747, 13.904], [2.569, 9.98, 12.974], [4.09, 2.954, 13.58], [0.942, 6.03, 15.481], [1.891, 8.627, 14.83], [2.519, 7.766, 17.371], [0.88, 3.569, 15.126], [1.461, 2.843, 13.627], [5.756, 2.782, 14.207]]}, "run_times": ["melt and quench of 2 cells with the learned potential PET-MAD, 64 runs (163 atoms): 3,071 to 5,896 s each on 4 vCPUs (AMD EPYC, Intel Xeon).", "r²SCAN relaxation, 128 runs (163 atoms): 116 to 960 s each on 16 vCPUs (AMD EPYC, Intel Xeon).", "HSE06 single point, 4 runs (163 atoms): 497 to 855 s each on 16 vCPUs (AMD EPYC, Intel Xeon)."]}